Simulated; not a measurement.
{"material": "amorphous Si₈₇Sr₁₃ oxynitride with 67% N", "nominal_atomic_percent": {"N": 39.09, "O": 19.25, "Si": 36.24, "Sr": 5.41}, "how_its_cells_were_made": "The learned potential PET-MAD-S 1.6 cooled 6 melts of about 102 atoms (starting temperature 3600 to 4400 K) at 79 to 97 K/ps, with its pressure corrected to DFT's, to 45% of their starting temperature, and then to 300 K in a few ps. VASP, in r²SCAN+rVV10 without spin, then relaxed each glass's atoms and volume at 0 K. Springs kept the hot anions from pairing. So fast a quench leaves more disorder than a real glass has, and the composition may really crystallise or unmix.", "cell": "Number 3 of 6. One cell's values scatter about the glass's.", "atoms_in_the_cell": {"N": 40, "O": 20, "Si": 37, "Sr": 6}, "structure": {"method": "A learned potential's quench, last relaxed in r²SCAN+rVV10 by our DFT code.", "cubic_cell_side_angstrom": 10.988, "positions_angstrom": {"N": [[1.65, 7.0, 2.86], [1.62, 9.48, 9.78], [0.62, 5.74, 6.09], [5.65, 10.76, 4.46], [5.8, 2.35, 3.7], [0.71, 3.92, 9.67], [7.02, 5.68, 8.86], [1.62, 10.67, 6.59], [7.02, 3.17, 0.9], [2.96, 7.46, 0.26], [5.09, 4.26, 7.43], [7.83, 1.61, 5.4], [4.86, 5.28, 0.01], [3.67, 0.25, 10.79], [5.39, 2.06, 6.37], [0.61, 8.46, 5.01], [6.89, 8.91, 2.79], [1.23, 2.42, 7.29], [7.58, 2.88, 7.88], [9.28, 4.51, 2.04], [0.48, 7.12, 0.25], [0.43, 2.77, 1.39], [5.99, 1.04, 1.15], [5.81, 7.51, 10.61], [4.23, 9.17, 8.86], [10.02, 1.91, 8.27], [5.51, 2.13, 9.5], [2.22, 4.9, 0.94], [6.94, 4.22, 5.46], [3.87, 3.97, 4.79], [6.75, 6.68, 6.31], [8.11, 1.17, 10.14], [4.76, 6.98, 2.28], [2.72, 9.56, 4.12], [7.22, 6.2, 3.37], [3.23, 0.85, 8.49], [4.3, 3.24, 1.95], [9.25, 5.82, 4.64], [0.27, 9.35, 2.17], [9.7, 3.57, 6.14]], "O": [[0.16, 3.99, 3.92], [8.95, 3.74, 10.19], [4.25, 10.18, 2.12], [1.55, 6.86, 8.83], [3.21, 3.0, 10.51], [6.85, 8.75, 8.3], [9.48, 7.28, 2.12], [10.38, 1.04, 5.52], [3.39, 1.23, 3.72], [7.68, 5.73, 0.4], [0.89, 1.12, 9.93], [2.69, 8.19, 6.57], [4.49, 6.69, 7.76], [10.18, 7.86, 7.34], [8.46, 10.73, 3.79], [9.58, 1.96, 3.16], [7.58, 9.18, 5.62], [6.01, 9.99, 10.74], [9.6, 9.0, 10.97], [5.13, 8.77, 6.36]], "Si": [[1.81, 6.58, 1.26], [6.68, 8.37, 6.68], [6.27, 7.41, 2.71], [7.51, 5.78, 5.03], [3.76, 4.17, 0.64], [4.51, 6.94, 0.61], [8.91, 6.0, 2.91], [5.9, 2.54, 2.02], [6.72, 1.82, 10.77], [6.17, 1.32, 5.03], [5.88, 2.74, 7.93], [1.21, 8.55, 3.33], [8.64, 2.41, 9.15], [1.71, 7.81, 10.1], [10.46, 8.22, 1.14], [0.03, 7.31, 6.12], [10.42, 3.3, 2.62], [10.59, 2.2, 6.67], [4.09, 2.77, 3.6], [6.39, 5.91, 10.35], [4.96, 10.75, 0.79], [4.02, 10.64, 3.69], [9.12, 1.08, 4.46], [10.51, 4.8, 5.21], [7.1, 9.8, 4.16], [5.93, 5.78, 7.64], [8.03, 3.13, 6.22], [1.93, 9.38, 5.64], [3.03, 10.28, 9.44], [2.17, 1.02, 7.24], [4.04, 8.24, 7.45], [1.1, 3.8, 0.3], [8.29, 4.24, 0.65], [5.22, 3.72, 5.77], [0.51, 2.37, 9.03], [5.78, 8.84, 9.59], [3.9, 1.67, 9.84]], "Sr": [[8.3, 10.49, 1.24], [2.42, 4.93, 7.89], [1.41, 0.35, 1.17], [9.98, 6.08, 9.17], [3.34, 6.43, 4.4], [10.37, 10.11, 8.83]]}}, "density": {"method": "The volume that VASP's r²SCAN+rVV10 gave after the learned potential's quench.", "known_error": "It was 4% from the measured density (root mean square) in 45 oxide glasses and dense films.", "g_per_cm3": 3.06}, "thermal_conductivity": {"method": "Calculated by the harmonic theory of Allen and Feldman, in r²SCAN+rVV10 without spin, by our plane-wave PAW DFT code. That relaxed the cell's atoms again at its volume, to 0.003 eV/Å, and found its force constants by perturbation theory, at 500 eV and Γ. They were interpolated to 4×4×4 wavevectors, with the long-ranged forces of the Born charges. A mode's diffusivity sums its couplings to the others by the heat flux, and we gave that sum's delta function a Gaussian's standard deviation of 1.5 meV, which is four spacings of the lower half of the modes. The modes have Bose–Einstein statistics, and the structure is frozen at every temperature. Anharmonicity, the long free paths of sound waves, any electrons' heat and a film's interfaces are left out.", "known_error": "It usually reads low, and it failed its check on films. For about 55 bulk oxide glasses at room temperature, it gave a median 0.8 of the measured value, and 0.65 to 1.1 for eight in ten. About a quarter of those were measured as diffusivities, which we multiplied by our own heat capacities. For 19 oxide and nitride films the median was 0.8 too, but that range was 0.5 to 1.6, and it predicted the changes between one laboratory's films no better than assuming none. In–Zn and In–Ga–Zn oxides read 0.45 to 0.75, and no oxide of Hf or Zr could be checked. Other temperatures are nearly unchecked, and the cold values can be much lower still, as Si₃N₄'s was at 100 K.", "at_300_k_w_per_m_k": 0.936, "along_x_y_and_z_at_300_k_w_per_m_k": [0.757, 0.928, 1.12], "by_temperature_w_per_m_k": {"100 K": 0.39, "150 K": 0.588, "200 K": 0.737, "250 K": 0.85, "300 K": 0.936, "400 K": 1.05, "500 K": 1.13, "600 K": 1.18}}, "dielectric_response": {"method": "Perturbation theory in r²SCAN+rVV10 by our DFT code, on a shifted 2×2×2 mesh, with the ions' part from the harmonic modes at Γ. One soft mode can dominate that part in a cell.", "known_error": "These weren't themselves checked against measurements. In 356 oxide cells both constants were a median 2% above those of a method in VASP, whose static constant erred by about 25% against measured oxides. That one was 1.6 to 1.8 times too high for five of nine films with much La or Zr, and only 0.4 to 0.6 of the four highest measured constants, those of Nb₂O₅, SrTa₂O₆, LaLuO₃ and a bismuth borate.", "electronic_dielectric_constant": 3.39, "static_dielectric_constant": 8.49, "mean_born_charges_e": {"N": -2.27, "O": -1.95, "Si": 3.09, "Sr": 2.53}}, "run_times": ["r²SCAN+rVV10 relaxation, perturbation theory with a field and Allen–Feldman sums in our DFT code (103 atoms): 488 s on 16 vCPUs (AMD EPYC)."]}